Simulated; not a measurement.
{"film": "amorphous In–Ga–Zn oxide (In:Ga:Zn = 10:1:1)", "defect": "one added H", "method": "Plane-wave PAW DFT in VASP 6.6.1, with the potentials In_d, Ga_d_GW, Zn, O and H, at 450 eV, in a periodic amorphous cell of about 72 metal atoms, made self-consistent at the one k-point (¼, ¼, ¼). Each run begins with a rough one in PBEsol, which in a charged cell gives a BRMIX warning, as it starts from neutral atoms. Every run is a single point at a structure that r²SCAN relaxed in our DFT code, in a cell that a learned potential had quenched. A defect's structure is a minimum from a search about one site. It needn't be the lowest there, nor its charge the stable one. The cell has one defect for about 100 O, and a uniform background cancels any charge. Its O are matched to the perfect film's by the least movement, which also names any vacant site, and a distance from the defect is from the nearest of that site and its H. r²SCAN and LAK are meta-GGAs, and HSE06 is a screened hybrid. A quadrupole coupling, as NMR sees it, is C_Q = eQV_zz/h, where V_zz is the largest principal value in size of the electric field gradient at the nucleus, with the atoms at rest and no spin. η is that tensor's asymmetry, from 0 to 1, and near 1 the sign of C_Q means little. Q is 2.85783 for ²H, −25.58 for ¹⁷O, 772 for ¹¹⁵In, 107 for ⁷¹Ga and 122 for ⁶⁷Zn, in mb (Pyykkö, Mol. Phys. 116, 1328, 2018), the last good to 8%. The cores are frozen, so their polarisation is left out. The atoms described are any H, any hydroxyl's O, the nearest metal to any H on metal and, where electrons are trapped, the nearby metal or pair of metals whose spheres gain most s electrons in r²SCAN. Beside an H, those must also match the metals that hold the electrons in our DFT code. If that leaves no O or no metal, the most changed one is added, which is that within 4 Å whose 1s level the defect moves most, up or down. In, Ga and Zn count as bonded to O within 2.65, 2.35 and 2.5 Å, and to H within 2.45, 2.2 and 2.25, and H to O within 1.3.", "film's_making": "The film is modelled by 7 cubic, periodic and stoichiometric cells of 177 atoms, with no surface and no hydrogen of their own. A learned potential cooled each from a melt, at 30 K/ps from 1,900 to 700 K, at no pressure. Most compositions were cooled more slowly, but those like this one then tend to crystallise. 1 more of this film's cells was dropped for beginning to crystallise. r²SCAN relaxed the cells to zero pressure, though a cube keeps a shear stress of about 1 GPa, and aged them: it put a vacancy (neutral, and +2) or a proton at each O, or a hydride beside each metal atom, relaxed, undid that and relaxed again, and kept any form that was over 0.04 eV lower with no O–O or metal–metal bond. A wider search can still find lower ones. A sputtered or ALD film isn't made so, and its structure may differ.", "known_errors": "Against PySCF's r²SCAN with all electrons in 11 small molecules, the gradients at In, Ga and Zn were on average 10 to 12% too small with the usual potentials, and 2 to 4% with semicore ones, which free the next s and p shells. With either they were about 4% too small at O, and 3% too large at H. In four cells of amorphous InGaZnO₄, semicore potentials raised In's by 10%, Ga's by 9% and Zn's by 4%. No value here is corrected for that. In five defects' cells with the usual potentials, a cutoff of 600 eV or four k-points moved an element's in r²SCAN by under 1% on average. No larger cell was tried, and no second code has repeated a film.", "lab_check": "Against seven measured couplings of Zn, Ga and O in crystalline oxides and hydroxides, r²SCAN's median miss was 20%, which misses our bar of 15%, LAK's 20% and HSE06's 18%. r²SCAN's were 20 to 26% too small at three Ga, 43% at the one Zn, and up to 17% too large at three O. With semicore potentials, which we tried afterwards, its median miss was 18%. We found none at In or H, or in a film.", "series": "Quadrupole couplings: added H atoms in amorphous In–Ga–Zn oxide (In:Ga:Zn = 10:1:1)", "cell": {"name": "cell 4, site 170", "atoms_with_no_defect": "In60 Ga6 Zn6 O105", "side_Å": 13.36, "film's_density_g/cm³": 6.57}, "charge": "+1", "hydrogen_is": "a hydroxyl", "atoms_within_4_Å_of_the_defect_or_described_below,_by_their_numbers_in_this_cell,_xyz_in_Å": "H 177: 0.00 0.00 0.00; O 170: 0.30 -0.13 0.93; O 161: 0.29 -0.36 -1.69; Ga 60: 2.00 -0.56 -1.10; In 5: -1.09 0.46 2.36; O 143: -2.55 0.86 0.58; In 57: 1.99 1.12 1.77; O 154: 2.83 0.77 -0.14; In 42: -2.87 -0.73 -0.78; O 124: -1.82 -2.32 -1.38; O 140: -2.20 0.75 -2.30; In 58: 0.11 1.33 -3.02; O 77: -0.47 2.88 -1.79; In 22: -2.27 2.38 -0.95; O 73: 1.22 3.02 1.09; O 145: 2.65 -2.24 -0.64; In 1: -0.63 -1.82 -3.09; O 159: 2.49 -0.95 2.53; O 127: -0.72 -1.65 3.25; In 53: 1.38 3.46 -0.95; O 78: 0.79 0.88 3.67; In 32: -0.70 -3.78 -0.47; In 43: 2.40 -2.70 1.44; O 133: 2.12 2.17 -2.45; O 144: -1.36 2.48 2.82", "about_this_form": ["A wider search in r²SCAN has since found a lower form at this site and charge.", "The film doesn't go back once this defect is undone, so its changes include a lasting rearrangement."], "nuclei": [{"nucleus": "²H of atom 177", "is": "a hydroxyl's H", "neighbours_(and_how_many_O_each_metal_has)": "nearest O at 0.984 and 1.75 Å; its O has In at 2.07 Å (6 O), In at 2.26 Å (6 O)", "C_Q_MHz": {"r²SCAN": 0.233, "LAK": 0.232, "HSE06": 0.234}, "η": {"r²SCAN": 0.09, "LAK": 0.1, "HSE06": 0.09}}, {"nucleus": "¹⁷O of atom 170", "is": "a hydroxyl's O", "neighbours_(and_how_many_O_each_metal_has)": "In at 2.07 Å (6 O), In at 2.26 Å (6 O); H at 0.984 Å", "from_the_defect_Å": 0.98, "in_the_perfect_film": "In at 2.08 Å (5 O), In at 2.14 Å (6 O), In at 2.25 Å (6 O)", "moved_from_there_Å": 1.98, "in_the_perfect_film_in_r²SCAN": {"C_Q_MHz": 3.75, "η": 0.09}, "C_Q_MHz": {"r²SCAN": -5.27, "LAK": -5.39, "HSE06": -5.37}, "η": {"r²SCAN": 0.7, "LAK": 0.58, "HSE06": 0.73}}, {"nucleus": "¹¹⁵In of atom 32", "is": "the most changed metal within 4 Å", "neighbours": "O at 2.06, 2.09, 2.12, 2.15 and 2.17 Å; nearest metal In at 3.23 Å", "from_the_defect_Å": 3.88, "in_the_perfect_film": "O at 2.04, 2.14, 2.16, 2.18, 2.19 and 2.40 Å; nearest metal In at 3.19 Å", "moved_from_there_Å": 0.22, "in_the_perfect_film_in_r²SCAN": {"C_Q_MHz": -169, "η": 0.99}, "C_Q_MHz": {"r²SCAN": 194, "LAK": 193, "HSE06": 205}, "η": {"r²SCAN": 0.43, "LAK": 0.43, "HSE06": 0.45}}], "other_atoms_within_4_Å": {"columns": "the atom (and its neighbours), its distance from the defect in Å, C_Q in MHz in the perfect film in r²SCAN, the same here in r²SCAN, LAK and HSE06, and η here in r²SCAN", "rows": ["O 161 (In2Ga) 1.75 3.38 -3.06 -2.90 -3.19 0.92", "Ga 60 (4 O) 2.35 18.9 18.5 18.7 19.2 0.59", "In 5 (6 O) 2.64 236 -248 -245 -261 0.85", "O 143 (In4) 2.75 1.23 0.96 0.85 1.03 0.68", "In 57 (6 O, was 5 O) 2.89 273 80 78 83 0.58", "O 154 (In2Ga) 2.94 5.41 4.77 4.43 5.04 0.20", "In 42 (5 O) 3.06 -262 -200 -199 -213 0.20", "O 124 (In3) 3.26 4.32 4.34 3.97 4.60 0.70", "O 140 (In4) 3.27 1.14 -1.25 -1.26 -1.25 0.91", "In 58 (6 O) 3.30 277 327 323 343 0.51", "O 77 (In3) 3.42 2.06 2.36 2.08 2.59 0.73", "In 22 (5 O) 3.42 297 296 292 310 0.24", "O 73 (In3) 3.44 4.87 5.33 4.85 5.69 0.26", "O 145 (In2GaZn) 3.53 2.01 2.58 2.39 2.75 0.28", "In 1 (6 O) 3.64 172 178 177 185 0.70", "O 159 (In4) 3.67 2.84 -2.92 -2.73 -3.06 0.41", "O 127 (In3Zn) 3.72 -1.87 1.63 1.45 1.72 0.67", "In 53 (5 O) 3.84 345 242 240 254 0.46", "O 78 (In5, was In4) 3.86 2.96 -1.38 1.37 -1.47 0.92", "In 43 (5 O) 3.89 237 -155 -153 -164 0.48", "O 133 (In4) 3.90 2.15 1.98 1.87 2.08 0.58", "O 144 (In3, was In3Zn) 4.00 2.75 3.23 3.01 3.42 0.07"]}, "run_times": ["r²SCAN ground state, with core levels and field gradients, in VASP, 2 runs (177 to 178 atoms): 527 to 661 s each on 16 vCPUs (Intel Xeon).", "LAK ground state, with core levels and field gradients, in VASP (178 atoms): 662 s on 16 vCPUs (Intel Xeon).", "HSE06 ground state, with core levels and field gradients, in VASP (178 atoms): 3,379 s on 16 vCPUs (AMD EPYC)."]}